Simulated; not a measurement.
{"formula": "C9H16ClCuNO8", "space_group": "P-1", "property": "magnetic ground state among collinear orders", "method": {"name": "r²SCAN+rVV10", "program": "dft", "known_error": "On insulators without a U in our tests, it told rightly whether a magnet has a net moment or is an antiferromagnet in 124 of 135, missed measured ordered moments by 0.4 μB on average, and gave an order to 9 of 22 that really have none. Its competing phases and elements may have used any of our builds. Put on one zero, their energies agreed within 0.13 meV per atom in nine of ten, but about one magnetic run in fifty ended in another state."}, "notes": ["The moments are spins alone, and a site's is that within a sphere whose radius is about 0.4 of its atom's shortest bond.", "A label such as O2 counts that element's sites, in the structure's order.", "r²SCAN binds monovalent Cu in oxides too weakly against divalent Cu and the metal, by about 0.1 eV for each Cu atom in our test against measurement. So it makes Cu₂O unstable against CuO and Cu, though the real one is stable.", "Without a U, the gap in r²SCAN+rVV10 of a compound with moments on an open d shell can be several times too narrow."], "caution": "Some of these results are doubtful; see the notes after them.", "values": {"magnetic_order": "ferromagnetic", "kind_of_order_is_decided_in_this_method": false, "net_moment_μB_per_formula_unit": 1.0, "magnetisation_T": 0.034, "site_moments_μB": {"Cu": 0.71, "O2": 0.05, "O6": 0.03, "O7": 0.06}, "list_of_orders": [{"order": "spins opposed in none of the Cu–Cu pairs at 3.32 Å, none at 6.24 Å, none at 7.29 Å and all at 9.48 Å", "energy_meV_per_magnetic_atom": 0.0}, {"order": "parallel spins", "energy_meV_per_magnetic_atom": 0}, {"order": "spins opposed in none of the Cu–Cu pairs at 3.32 Å, all at 6.24 Å, none at 7.29 Å and none at 9.48 Å", "energy_meV_per_magnetic_atom": 0.0}, {"order": "spins opposed in none of the Cu–Cu pairs at 3.32 Å, all at 6.24 Å, none at 7.29 Å and all at 9.48 Å", "energy_meV_per_magnetic_atom": 0.0}, {"order": "spins opposed in all of the Cu–Cu pairs at 3.32 Å, none at 6.24 Å, all at 7.29 Å and none at 9.48 Å", "energy_meV_per_magnetic_atom": 1.4}]}, "structure": {"cell": {"a": 8.832, "b": 8.728, "c": 10.114, "alpha": 79.34, "beta": 80.23, "gamma": 63.29}, "sites": [["N", "2i", 0.212, 0.079, 0.2837], ["H", "2i", 0.0059, 0.303, 0.3401], ["H", "2i", 0.0409, 0.214, 0.5845], ["H", "2i", 0.1271, 0.1161, 0.8249], ["H", "2i", 0.1392, 0.4039, 0.1558], ["H", "2i", 0.1515, 0.848, 0.1329], ["H", "2i", 0.1735, 0.3527, -0.009], ["H", "2i", 0.2124, 0.3492, 0.7269], ["H", "2i", 0.2333, 0.4537, 0.5848], ["H", "2i", 0.2598, 0.6562, 0.1966], ["H", "2i", 0.278, 0.0361, 0.0829], ["H", "2i", 0.2793, 0.9256, 0.6571], ["H", "2i", 0.3131, 0.0669, 0.8372], ["H", "2i", 0.3253, 0.547, 0.7289], ["H", "2i", 0.4191, 0.8528, 0.2375], ["H", "2i", 0.4719, 0.7439, 0.4803], ["H", "2i", 0.496, 0.576, 0.7169], ["Cu", "2i", 0.3246, 0.6612, 0.9429], ["C", "2i", 0.0074, 0.1612, 0.1188], ["C", "2i", 0.1061, 0.1807, 0.3772], ["C", "2i", 0.1279, 0.1286, 0.5125], ["C", "2i", 0.1846, 0.1409, 0.1387], ["C", "2i", 0.2144, 0.301, 0.0921], ["C", "2i", 0.2601, 0.9704, 0.5515], ["C", "2i", 0.3414, 0.9252, 0.3192], ["C", "2i", 0.3676, 0.8678, 0.4534], ["C", "2i", 0.4006, 0.2594, 0.0882], ["O", "2i", 0.0211, 0.9696, 0.8475], ["O", "2i", 0.0957, 0.6921, 0.9302], ["O", "2i", 0.2052, 0.1673, 0.8206], ["O", "2i", 0.2252, 0.4535, 0.6824], ["O", "2i", 0.2622, 0.7454, 0.1208], ["O", "2i", 0.3754, 0.6191, 0.7539], ["O", "2i", 0.4389, 0.3871, 0.0495], ["O", "2i", 0.4934, 0.8901, 0.8794], ["Cl", "2i", 0.2545, 0.492, 0.3686]], "relaxed_in": "r²SCAN+rVV10", "starting_structure": "a measured one from the Crystallography Open Database"}, "ground_state": {"method": "r²SCAN+rVV10", "program": "dft", "energy_above_hull_meV_per_atom": 144}, "notes_on_the_results": {"notes": ["By their coarse meshes of k-points, the list's energies can be several meV off.", "Its volume ends 5% smaller than in the measured structure from which it began. The calculation leaves out thermal and zero-point expansion.", "The magnetic order is undecided, since the lowest states are too close to rank with confidence. One of them has opposed spins and no net moment, and the values are for another.", "This is the lowest state found from 17 collinear starts. The list's distances and energies, per Cu, are from rougher runs with fewer k-points, on the structure relaxed from parallel spins. With the full k-points, and relaxed only where that promised a gain, the best other state lies within 0.1 meV per Cu of it. The list leaves out further states, from 0.0 up."]}}